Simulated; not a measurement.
{"series": "AlN with 4 X on cation sites and 4 Ti on cation sites, in a cell of 48 formula units, as a film at -3% strain", "what_changes": "the element X", "about": "These values are gathered from the members' own records, and the series may have further members that aren't given here. A pair of members is compared in the methods that have both. The methods disagree on it if two put it in opposite orders, each by more than any stated margin, and it's otherwise too close to tell if one is within that margin. Signs are counted likewise. A percentage is null where the mean size is within the margin. Agreement between methods doesn't show that they're right.", "quantities": [{"quantity": "the wurtzite phase's gap, in eV", "methods_and_checks": ["DFT, from structures that the learned potential PET-MAD proposed. Each semilocal functional has its own relaxations, and any other method is a single point on those of r²SCAN+rVV10. A film is a bulk cell, strained from its own composition's stress-free wurtzite phase. The gap counts a defect's level. The nearest checks against measurements follow. The HSE06 gap, against AlScN, AlBN, AlYN and ZnMgO films: 12% off on 13 values (mark 10%); the changes are 39% off; 7 of 8 go the right way. This missed our marks."], "members": [{"member": "Mg", "r²SCAN+rVV10": 2.32, "r²SCAN": 2.32, "PBEsol": 2.0, "LDA": 1.99, "HSE06": 3.24}, {"member": "Ca", "r²SCAN+rVV10": 1.96, "r²SCAN": 1.97, "PBEsol": 1.69, "LDA": 1.67, "HSE06": 2.91}, {"member": "Zn", "r²SCAN+rVV10": 2.01, "r²SCAN": 2.01, "PBEsol": 1.74, "LDA": 1.71, "HSE06": 2.96}], "agreement": {"margin": 0.03, "all methods": {"on_each_member's_sign": {"agree": 3, "disagree": 0}, "on_each_pair's_order": {"agree": 3, "disagree": 0}}, "r²SCAN against r²SCAN+rVV10": {"on_each_member's_sign": {"agree": 3, "disagree": 0}, "on_each_pair's_order": {"agree": 3, "disagree": 0}, "mean_difference": 0.00333, "mean_absolute_difference_as_percent_of_the_mean_size": 0.2, "mean_absolute_difference_in_changes_between_members_as_percent_of_their_mean_size": 2.8}, "PBEsol against r²SCAN+rVV10": {"on_each_member's_sign": {"agree": 3, "disagree": 0}, "on_each_pair's_order": {"agree": 3, "disagree": 0}, "mean_difference": -0.287, "mean_absolute_difference_as_percent_of_the_mean_size": 13.7, "mean_absolute_difference_in_changes_between_members_as_percent_of_their_mean_size": 13.9}, "LDA against r²SCAN+rVV10": {"on_each_member's_sign": {"agree": 3, "disagree": 0}, "on_each_pair's_order": {"agree": 3, "disagree": 0}, "mean_difference": -0.307, "mean_absolute_difference_as_percent_of_the_mean_size": 14.6, "mean_absolute_difference_in_changes_between_members_as_percent_of_their_mean_size": 11.1}, "HSE06 against r²SCAN+rVV10": {"on_each_member's_sign": {"agree": 3, "disagree": 0}, "on_each_pair's_order": {"agree": 3, "disagree": 0}, "mean_difference": 0.94, "mean_absolute_difference_as_percent_of_the_mean_size": 44.8, "mean_absolute_difference_in_changes_between_members_as_percent_of_their_mean_size": 8.3}}}, {"quantity": "the barrier to uniform reversal by the layered hexagonal structure, in meV per formula unit", "methods_and_checks": ["DFT, from structures that the learned potential PET-MAD proposed. Each semilocal functional has its own relaxations, and any other method is a single point on those of r²SCAN+rVV10. A film is a bulk cell, strained from its own composition's stress-free wurtzite phase. A barrier is its top over the starting state, so it leaves out the larger climb from any lower structure on the way. Barriers have no measured values. The nearest checks against measurements follow, for r²SCAN+rVV10. The steepest slope of a uniform reversal's energy against its polarisation, in stress-free cells, against alloy films' coercive fields: 4.0 times as large on 9 values (mark 50%). This missed our marks. In clamped AlScN it's 6 times. Films switch by nuclei and moving walls. That slope's relative changes, against those of coercive fields: the changes are 39% off; 12 of 14 go the right way. This met our marks."], "members": [{"member": "Mg", "r²SCAN+rVV10": 567.2, "r²SCAN": 568.4, "PBEsol": 526.4, "LDA": 538.6, "HSE06": 560.5}, {"member": "Ca", "r²SCAN+rVV10": 613.7, "r²SCAN": 612.2, "PBEsol": 566.7, "LDA": 580.0, "HSE06": 607.0}, {"member": "Zn", "r²SCAN+rVV10": 598.3, "r²SCAN": 597.8, "PBEsol": 556.7, "LDA": 574.0, "HSE06": 592.9}], "agreement": {"margin": 2.0, "all methods": {"on_each_member's_sign": {"agree": 3, "disagree": 0}, "on_each_pair's_order": {"agree": 3, "disagree": 0}}, "r²SCAN against r²SCAN+rVV10": {"on_each_member's_sign": {"agree": 3, "disagree": 0}, "on_each_pair's_order": {"agree": 3, "disagree": 0}, "mean_difference": -0.267, "mean_absolute_difference_as_percent_of_the_mean_size": 0.2, "mean_absolute_difference_in_changes_between_members_as_percent_of_their_mean_size": 5.8}, "PBEsol against r²SCAN+rVV10": {"on_each_member's_sign": {"agree": 3, "disagree": 0}, "on_each_pair's_order": {"agree": 3, "disagree": 0}, "mean_difference": -43.1, "mean_absolute_difference_as_percent_of_the_mean_size": 7.3, "mean_absolute_difference_in_changes_between_members_as_percent_of_their_mean_size": 13.3}, "LDA against r²SCAN+rVV10": {"on_each_member's_sign": {"agree": 3, "disagree": 0}, "on_each_pair's_order": {"agree": 3, "disagree": 0}, "mean_difference": -28.9, "mean_absolute_difference_as_percent_of_the_mean_size": 4.9, "mean_absolute_difference_in_changes_between_members_as_percent_of_their_mean_size": 20.2}, "HSE06 against r²SCAN+rVV10": {"on_each_member's_sign": {"agree": 3, "disagree": 0}, "on_each_pair's_order": {"agree": 3, "disagree": 0}, "mean_difference": -6.27, "mean_absolute_difference_as_percent_of_the_mean_size": 1.1, "mean_absolute_difference_in_changes_between_members_as_percent_of_their_mean_size": 2.8}}}, {"quantity": "the barrier on the lowest free path found, in meV per formula unit", "methods_and_checks": ["DFT, from structures that the learned potential PET-MAD proposed. Each semilocal functional has its own relaxations, and any other method is a single point on those of r²SCAN+rVV10. A film is a bulk cell, strained from its own composition's stress-free wurtzite phase. A barrier is its top over the starting state, so it leaves out the larger climb from any lower structure on the way. On a free path the rows of atoms needn't reverse in step, so its barrier depends on the cell's size. The main method is r²SCAN+rVV10. The other methods have only the saddle that is highest in the main one. Barriers have no measured values. The nearest checks against measurements follow, for r²SCAN+rVV10. The steepest slope of a uniform reversal's energy against its polarisation, in stress-free cells, against alloy films' coercive fields: 4.0 times as large on 9 values (mark 50%). This missed our marks. In clamped AlScN it's 6 times. Films switch by nuclei and moving walls. That slope's relative changes, against those of coercive fields: the changes are 39% off; 12 of 14 go the right way. This met our marks."], "members": [{"member": "Mg", "r²SCAN+rVV10": 90.8, "r²SCAN": 86.1, "PBEsol": 89.2, "LDA": 93.3, "HSE06": 86.4}, {"member": "Ca", "r²SCAN+rVV10": 89.8, "r²SCAN": 85.0, "PBEsol": 86.6, "LDA": 90.7, "HSE06": 84.4}, {"member": "Zn", "note": "Its own record lists a doubt. ", "r²SCAN+rVV10": 90.7, "r²SCAN": 85.7, "PBEsol": 89.9, "LDA": 94.4, "HSE06": 86.1}], "agreement": {"margin": 2.0, "all methods": {"on_each_member's_sign": {"agree": 3, "disagree": 0}, "on_each_pair's_order": {"agree": 0, "disagree": 0, "too_close_to_tell": 3}}, "r²SCAN against r²SCAN+rVV10": {"on_each_member's_sign": {"agree": 3, "disagree": 0}, "on_each_pair's_order": {"agree": 0, "disagree": 0, "too_close_to_tell": 3}, "mean_difference": -4.83, "mean_absolute_difference_as_percent_of_the_mean_size": 5.3, "mean_absolute_difference_in_changes_between_members_as_percent_of_their_mean_size": null}, "PBEsol against r²SCAN+rVV10": {"on_each_member's_sign": {"agree": 3, "disagree": 0}, "on_each_pair's_order": {"agree": 0, "disagree": 0, "too_close_to_tell": 3}, "mean_difference": -1.87, "mean_absolute_difference_as_percent_of_the_mean_size": 2.1, "mean_absolute_difference_in_changes_between_members_as_percent_of_their_mean_size": null}, "LDA against r²SCAN+rVV10": {"on_each_member's_sign": {"agree": 3, "disagree": 0}, "on_each_pair's_order": {"agree": 0, "disagree": 0, "too_close_to_tell": 3}, "mean_difference": 2.37, "mean_absolute_difference_as_percent_of_the_mean_size": 2.6, "mean_absolute_difference_in_changes_between_members_as_percent_of_their_mean_size": null}, "HSE06 against r²SCAN+rVV10": {"on_each_member's_sign": {"agree": 3, "disagree": 0}, "on_each_pair's_order": {"agree": 0, "disagree": 0, "too_close_to_tell": 3}, "mean_difference": -4.8, "mean_absolute_difference_as_percent_of_the_mean_size": 5.3, "mean_absolute_difference_in_changes_between_members_as_percent_of_their_mean_size": null}}}, {"quantity": "the polarisation that reverses by the layered hexagonal structure, in μC/cm²", "methods_and_checks": ["DFT, from structures that the learned potential PET-MAD proposed. Each semilocal functional has its own relaxations, and any other method is a single point on those of r²SCAN+rVV10. A film is a bulk cell, strained from its own composition's stress-free wurtzite phase. The nearest checks against measurements follow, for r²SCAN+rVV10. The polarisation, against the remanent one of AlScN, AlBN, AlYN, AlGdN, GaScN and ZnMgO films: 7% off on 15 values (mark 10%); the changes are 37% off; 6 of 6 go the right way. This met our marks."], "members": [{"member": "Mg", "r²SCAN+rVV10": 144.6, "r²SCAN": 144.2, "PBEsol": 143.9, "LDA": 146.3}, {"member": "Ca", "r²SCAN+rVV10": 141.8, "r²SCAN": 141.4, "PBEsol": 141.1, "LDA": 143.4}, {"member": "Zn", "r²SCAN+rVV10": 146.0, "r²SCAN": 145.5, "PBEsol": 145.4, "LDA": 148.0}], "agreement": {"margin": 0.3, "all methods": {"on_each_member's_sign": {"agree": 3, "disagree": 0}, "on_each_pair's_order": {"agree": 3, "disagree": 0}}, "r²SCAN against r²SCAN+rVV10": {"on_each_member's_sign": {"agree": 3, "disagree": 0}, "on_each_pair's_order": {"agree": 3, "disagree": 0}, "mean_difference": -0.433, "mean_absolute_difference_as_percent_of_the_mean_size": 0.3, "mean_absolute_difference_in_changes_between_members_as_percent_of_their_mean_size": 2.4}, "PBEsol against r²SCAN+rVV10": {"on_each_member's_sign": {"agree": 3, "disagree": 0}, "on_each_pair's_order": {"agree": 3, "disagree": 0}, "mean_difference": -0.667, "mean_absolute_difference_as_percent_of_the_mean_size": 0.5, "mean_absolute_difference_in_changes_between_members_as_percent_of_their_mean_size": 2.4}, "LDA against r²SCAN+rVV10": {"on_each_member's_sign": {"agree": 3, "disagree": 0}, "on_each_pair's_order": {"agree": 3, "disagree": 0}, "mean_difference": 1.77, "mean_absolute_difference_as_percent_of_the_mean_size": 1.2, "mean_absolute_difference_in_changes_between_members_as_percent_of_their_mean_size": 9.5}}}]}